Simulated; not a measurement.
{"material": "amorphous SiO₂/largely crystalline HfO₂ with an oxide layer of 75% Sr and 25% Y", "family": "dipole layers between amorphous silica and largely crystalline hafnia", "design": {"dopant": "Y", "codopant": "Sr", "share": 75}, "added_cations_1e14_per_cm2": {"Sr": 5.44, "Y": 1.81}, "method": "Learned potentials made this structure. NEP89 quenched the two films, and PET-MAD relaxed them, and then, with every mass set to 25 u, melted the middle of the stack at 5000 K, held it at 3200 K for 4.5 ps, cooled it to 1400 K in 9 ps and then to 100 K, and relaxed it. r²SCAN at 500 eV (PAW, Γ point, dipole correction) then relaxed it for up to 12 steps, towards 0.12 eV/Å. Atoms tagged 0 stayed where the potentials put them, and those tagged 2 moved as one body. The undoped stacks' and crystalline oxides' values were calculated beforehand in the DFT code, with the same PAW files. A threshold shift is the vacuum step of a blank, which is the same stack with a layer of HfO₂, less this stack's.", "check_against_measurements": "This method missed its check: for six elements, differences between mean shifts were 0.32 V off, where 0.25 was allowed and predicting no change gives 0.44. That supports a large change's direction, and not its size. The other quantities are unchecked. Measured with Sr alone, in other stacks: the most negative of five caps of unknown dose (Kirsch et al., Applied Physics Letters, 2008), whose shifts were 0.25 to 0.6 V in size (Sivasubramani et al., VLSI Symposium 2007). Measured with Y alone, in other stacks: −0.14 V for 0.1 nm of its oxide, and −0.22 V for 0.7 nm (Zheng et al., IEEE Transactions on Electron Devices, 2022).", "limits": "There is no silicon channel, gate metal or fixed charge, and the layer was put at the interface by hand. The potentials have no explicit long-range electrostatics. PET-MAD's energies favour large dipoles more than r²SCAN's do, so it probably exaggerates differences between layers. The slab's free faces can set its gap. The melt's height is fixed by an assumed volume for each oxide, which the added thickness mostly repeats.", "note": "This is one small glass. Its step scatters from glass to glass by 0.6 to 1.2 V, depending on the layer, so only the mean of many is a prediction. A state's shares are as the DFT code divides it among the atoms, and another division would give other shares.", "zero_of_the_shifts": "The blank only adds HfO₂ to HfO₂, which should shift nothing, yet its vacuum step lies 0.26 ± 0.05 V from that of the stack with no layer, for an unknown cause. So the zero of these shifts is unsure by about that much, and those from the blank were mostly more negative than the measured ones.", "threshold_shift_of_all_cells_V": {"mean": -1.021, "standard_error": 0.069, "cells": 126, "mean_from_the_stack_with_no_layer": -0.76}, "r2SCAN": {"vacuum_step_hafnia_less_silica_eV": -0.069, "slab_gap_eV": 3.825, "highest_filled_state_shares": {"O": 0.95, "Si": 0.0, "Hf": 0.04, "Y": 0.0, "Sr": 0.01}, "lowest_empty_state_shares": {"O": 0.69, "Si": 0.24, "Hf": 0.01, "Y": 0.01, "Sr": 0.06}, "threshold_shift_V": -1.076, "largest_force_left_eV_per_angstrom": 0.113, "dopants": {"Sr": {"effective_coordination_number": 5.43, "oxygen_bond_angstrom": 2.514, "share_of_its_oxygens_on_Si": 0.48, "share_of_its_oxygens_on_Hf": 0.66}, "Y": {"effective_coordination_number": 4.34, "oxygen_bond_angstrom": 2.211, "share_of_its_oxygens_on_Si": 0.4, "share_of_its_oxygens_on_Hf": 0.7}}, "Si_O_Si_bridges": 42, "oxygens_on_one_Si": 12, "O_O_bonds": 0}, "structure_from_the_learned_potentials": {"cell_angstrom": [10.5, 10.5, 29.0], "elements": "O O O O O O O O O Si O O Si Si O Si Si Si O O O O O O O Si O O O O O Si O O O O O O O O O O Si Si Si O Si O O O Si O O O Si Si O O Si Si Si O Si O Si Si O O Si O Si Si O Hf O O Hf Hf Hf O O Hf Hf O O O O Hf O O O O Hf Hf Hf Hf Hf O O O O Hf Hf O O O Hf O Hf O O O Hf Hf O O Hf O O Hf O Hf O O O Hf Hf O O O O O O Hf O O O O O O O O O O O Y Sr O Sr O O O Sr Sr O Y Sr O O O Sr", "tags": "01101110110101000101001000100111001000011100110111111101000100000100111121112212122111121122111111222112222212221121222222121221111122122212111111111111111111111", "positions_angstrom": [[2.528, 2.356, 7.704], [2.606, 7.513, 10.865], [7.952, 2.775, 14.919], [9.384, 2.866, 5.431], [8.057, 6.413, 11.935], [0.242, 7.478, 12.59], [7.569, 0.161, 14.992], [5.701, 1.542, 8.089], [4.777, 1.357, 10.375], [2.332, 8.489, 9.64], [9.777, 0.232, 5.7], [7.184, 6.976, 9.548], [1.121, 2.605, 8.478], [7.77, 2.668, 11.606], [4.651, 5.591, 5.161], [5.046, 5.304, 8.315], [5.757, 1.38, 6.476], [9.911, 9.525, 9.68], [10.267, 6.33, 7.516], [9.399, 2.831, 11.417], [6.161, 8.542, 7.818], [0.676, 4.146, 8.321], [7.238, 5.558, 14.23], [8.3, 8.687, 6.149], [2.06, 7.514, 8.302], [2.782, 2.344, 6.085], [0.371, 0.968, 12.557], [6.246, 7.569, 5.376], [6.214, 5.723, 7.284], [5.681, 9.073, 10.383], [9.273, 8.199, 10.37], [8.474, 6.804, 10.44], [2.756, 3.814, 5.397], [6.211, 10.37, 6.002], [7.159, 2.346, 10.15], [10.495, 1.789, 7.636], [9.468, 9.701, 8.155], [2.093, 6.323, 5.992], [4.251, 1.66, 5.863], [3.442, 9.68, 9.541], [0.988, 9.38, 9.789], [7.578, 1.439, 12.662], [6.706, 8.83, 6.322], [8.045, 3.649, 6.017], [10.413, 1.526, 11.15], [7.593, 8.051, 15.167], [3.29, 5.213, 5.98], [5.55, 1.804, 14.349], [1.022, 2.168, 10.048], [4.763, 6.688, 9.155], [6.812, 5.555, 12.644], [5.332, 3.949, 9.217], [9.666, 6.534, 14.794], [9.485, 0.381, 10.431], [1.117, 7.121, 7.03], [8.102, 6.539, 15.217], [1.428, 1.684, 5.436], [7.371, 4.934, 5.189], [9.78, 4.975, 8.283], [0.46, 6.492, 13.81], [6.162, 5.963, 5.678], [6.855, 2.518, 6.041], [9.676, 9.382, 6.584], [8.59, 4.231, 7.457], [10.389, 1.69, 6.004], [5.882, 7.894, 9.264], [3.717, 4.89, 7.51], [0.492, 8.458, 6.339], [4.49, 10.26, 10.692], [9.382, 5.539, 9.786], [5.693, 2.354, 9.469], [7.162, 1.55, 14.277], [3.66, 9.016, 23.839], [3.623, 5.674, 18.102], [2.237, 7.043, 17.469], [4.21, 7.283, 19.24], [1.911, 2.616, 23.409], [1.911, 7.865, 23.406], [0.26, 3.305, 17.646], [7.163, 6.575, 23.775], [3.231, 9.531, 14.94], [3.66, 5.201, 22.308], [5.411, 7.864, 23.407], [0.046, 9.857, 20.044], [7.12, 9.86, 20.297], [3.87, 1.371, 16.484], [0.254, 3.752, 20.216], [0.164, 10.451, 22.308], [4.091, 10.2, 12.241], [5.231, 9.881, 17.976], [0.159, 3.766, 23.832], [5.41, 9.331, 22.019], [2.18, 3.179, 19.987], [5.516, 3.561, 19.865], [5.368, 8.818, 19.687], [0.166, 0.234, 17.738], [8.805, 8.896, 19.712], [9.609, 1.705, 18.767], [0.162, 6.577, 23.775], [3.662, 1.326, 23.781], [1.912, 4.08, 22.017], [3.725, 1.022, 14.546], [1.96, 8.488, 16.102], [8.913, 9.335, 22.015], [1.913, 1.353, 21.827], [8.914, 6.606, 21.821], [8.911, 2.614, 23.402], [0.162, 9.018, 23.833], [8.774, 2.943, 19.968], [7.158, 3.764, 23.828], [5.408, 1.352, 21.821], [7.162, 1.325, 23.772], [7.987, 5.972, 18.641], [3.536, 0.645, 18.287], [5.411, 6.603, 21.823], [3.618, 4.718, 20.231], [5.409, 2.614, 23.402], [8.91, 4.083, 22.014], [8.916, 1.355, 21.819], [0.16, 5.2, 22.307], [1.914, 6.602, 21.823], [7.161, 10.448, 22.306], [0.236, 9.372, 15.949], [3.661, 3.767, 23.834], [0.514, 4.284, 15.994], [7.16, 5.2, 22.306], [3.661, 10.449, 22.312], [9.003, 4.183, 18.307], [4.022, 2.249, 19.461], [4.046, 5.279, 16.182], [2.571, 2.546, 14.256], [3.724, 10.015, 20.152], [1.914, 9.329, 22.015], [8.912, 7.867, 23.403], [5.537, 4.697, 18.276], [3.661, 6.575, 23.778], [0.161, 1.325, 23.778], [5.408, 4.081, 22.012], [2.06, 9.782, 17.785], [7.162, 9.016, 23.832], [2.077, 4.248, 18.24], [1.637, 1.694, 18.652], [8.861, 9.734, 17.907], [0.145, 1.685, 16.414], [7.012, 7.81, 18.719], [2.374, 4.574, 15.072], [6.151, 3.998, 15.994], [7.074, 4.015, 12.146], [3.813, 7.919, 12.958], [5.359, 6.128, 12.478], [9.523, 7.077, 19.2], [0.903, 4.999, 13.284], [9.501, 9.424, 13.73], [1.181, 5.684, 10.992], [7.278, 4.87, 20.248], [7.081, 9.442, 16.743], [10.313, 2.743, 14.209], [7.786, 5.885, 16.652], [6.948, 2.289, 19.6], [1.821, 6.931, 14.662], [1.849, 8.134, 19.712]]}, "structure_after_r2SCAN": {"cell_angstrom": [10.5, 10.5, 29.0], "elements": "O O O O O O O O O Si O O Si Si O Si Si Si O O O O O O O Si O O O O O Si O O O O O O O O O O Si Si Si O Si O O O Si O O O Si Si O O Si Si Si O Si O Si Si O O Si O Si Si O Hf O O Hf Hf Hf O O Hf Hf O O O O Hf O O O O Hf Hf Hf Hf Hf O O O O Hf Hf O O O Hf O Hf O O O Hf Hf O O Hf O O Hf O Hf O O O Hf Hf O O O O O O Hf O O O O O O O O O O O Y Sr O Sr O O O Sr Sr O Y Sr O O O Sr", "tags": "01101110110101000101001000100111001000011100110111111101000100000100111121112212122111121122111111222112222212221121222222121221111122122212111111111111111111111", "positions_angstrom": [[2.528, 2.356, 7.704], [2.72, 7.516, 10.818], [8.698, 2.366, 14.596], [9.384, 2.866, 5.431], [8.02, 6.364, 11.898], [0.561, 7.077, 12.622], [8.211, -0.241, 14.7], [5.701, 1.542, 8.089], [4.944, 1.346, 10.413], [2.402, 8.507, 9.628], [9.777, 0.232, 5.7], [7.316, 7.009, 9.473], [1.121, 2.605, 8.478], [7.969, 2.552, 11.513], [4.651, 5.591, 5.161], [5.046, 5.304, 8.315], [5.757, 1.38, 6.476], [9.965, 9.505, 9.67], [10.267, 6.33, 7.516], [9.586, 2.798, 11.346], [6.161, 8.542, 7.818], [0.676, 4.146, 8.321], [7.725, 5.326, 14.222], [8.3, 8.687, 6.149], [2.06, 7.514, 8.302], [2.782, 2.344, 6.085], [0.644, 0.863, 12.442], [6.246, 7.569, 5.376], [6.214, 5.723, 7.284], [5.758, 9.014, 10.391], [9.377, 8.181, 10.434], [8.545, 6.789, 10.455], [2.756, 3.814, 5.397], [6.211, 10.37, 6.002], [7.309, 2.396, 10.029], [10.495, 1.789, 7.636], [9.468, 9.701, 8.155], [2.093, 6.323, 5.992], [4.251, 1.66, 5.863], [3.516, 9.714, 9.573], [1.049, 9.379, 9.742], [7.818, 1.19, 12.379], [6.706, 8.83, 6.322], [8.045, 3.649, 6.017], [10.567, 1.479, 11.112], [8.739, 7.659, 15.119], [3.29, 5.213, 5.98], [6.213, 1.496, 14.334], [1.158, 2.135, 10.015], [4.842, 6.662, 9.207], [7.028, 5.335, 12.752], [5.348, 3.945, 9.213], [10.351, 5.572, 14.664], [9.593, 0.387, 10.383], [1.117, 7.121, 7.03], [8.876, 6.069, 15.133], [1.428, 1.684, 5.436], [7.371, 4.934, 5.189], [9.78, 4.975, 8.283], [1.094, 6.048, 13.721], [6.162, 5.963, 5.678], [6.855, 2.518, 6.041], [9.676, 9.382, 6.584], [8.59, 4.231, 7.457], [10.389, 1.69, 6.004], [5.972, 7.867, 9.256], [3.717, 4.89, 7.51], [0.492, 8.458, 6.339], [4.62, 10.255, 10.696], [9.429, 5.523, 9.791], [5.797, 2.362, 9.464], [7.784, 1.177, 14.044], [4.676, 8.527, 23.731], [4.571, 5.244, 17.954], [3.211, 6.638, 17.332], [5.208, 6.849, 19.095], [2.927, 2.126, 23.301], [2.928, 7.375, 23.298], [1.335, 2.977, 17.486], [8.179, 6.086, 23.667], [3.999, 9.112, 14.811], [4.676, 4.711, 22.2], [6.427, 7.374, 23.299], [1.032, 9.446, 19.904], [8.1, 9.425, 20.186], [4.614, 0.93, 16.37], [1.257, 3.398, 20.154], [1.181, 9.962, 22.2], [4.337, 10.155, 12.267], [6.193, 9.482, 17.847], [1.175, 3.277, 23.724], [6.426, 8.842, 21.911], [3.177, 2.744, 19.907], [6.502, 3.122, 19.752], [6.349, 8.394, 19.56], [1.11, -0.098, 17.618], [9.787, 8.524, 19.56], [10.628, 1.382, 18.638], [1.178, 6.087, 23.667], [4.679, 0.837, 23.673], [2.928, 3.591, 21.909], [4.409, 0.66, 14.416], [2.795, 8.098, 16.025], [9.93, 8.846, 21.907], [2.93, 0.864, 21.719], [9.931, 6.116, 21.713], [9.927, 2.124, 23.294], [1.178, 8.529, 23.725], [9.793, 2.61, 19.827], [8.174, 3.275, 23.72], [6.424, 0.862, 21.713], [8.178, 0.836, 23.664], [8.957, 5.584, 18.523], [4.472, 0.21, 18.179], [6.427, 6.114, 21.715], [4.634, 4.257, 20.148], [6.426, 2.125, 23.294], [9.927, 3.594, 21.906], [9.933, 0.866, 21.711], [1.177, 4.71, 22.199], [2.93, 6.113, 21.715], [8.178, 9.959, 22.198], [1.095, 9.035, 15.858], [4.677, 3.278, 23.726], [1.753, 3.943, 15.849], [8.176, 4.711, 22.198], [4.677, 9.96, 22.204], [10.074, 3.863, 18.157], [5.016, 1.805, 19.336], [4.935, 4.797, 16.04], [3.316, 2.198, 14.051], [4.701, 9.549, 20.037], [2.93, 8.839, 21.907], [9.929, 7.377, 23.295], [6.472, 4.256, 18.166], [4.677, 6.086, 23.67], [1.178, 0.836, 23.67], [6.425, 3.592, 21.904], [2.966, 9.364, 17.685], [8.178, 8.527, 23.724], [3.062, 3.874, 18.227], [2.614, 1.312, 18.52], [9.77, 9.45, 17.788], [1.08, 1.356, 16.263], [7.995, 7.436, 18.551], [3.437, 4.305, 14.607], [6.99, 3.512, 15.947], [7.252, 3.84, 12.153], [4.173, 7.736, 12.775], [5.497, 5.734, 12.818], [10.492, 6.708, 19.031], [1.714, 4.706, 12.996], [10.302, 9.205, 13.722], [1.39, 5.572, 10.811], [8.29, 4.462, 20.114], [8.013, 9.073, 16.616], [11.092, 2.594, 14.188], [8.553, 5.434, 16.568], [7.98, 1.906, 19.469], [2.428, 6.641, 14.499], [2.831, 7.692, 19.603]]}, "run_times": ["melt and quench of 2 cells with the learned potential PET-MAD, 64 runs (161 atoms): 2,506 to 7,075 s each on 4 vCPUs (AMD EPYC, Intel Xeon).", "r²SCAN relaxation, 128 runs (161 atoms): 135 to 1,122 s each on 16 vCPUs (AMD EPYC, Intel Xeon).", "HSE06 single point, 4 runs (161 atoms): 545 to 1,214 s each on 16 vCPUs (AMD EPYC, Intel Xeon)."]}